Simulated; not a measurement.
{"material": "A free film of polar orthorhombic (Pca2₁) Hf0.5Zr0.5O2 with (001) faces, 6 layers of cations thick, at its crystal's own lattice, with 1 × (F⁻ added on the polarisation's positive face and H⁺ added on its negative one) in the cell", "series": ["A free film of polar orthorhombic (Pca2₁) Hf0.5Zr0.5O2 with (001) faces, 6 layers of cations thick, at its crystal's own lattice. What changes is what cancels the polarisation's bound charge.", "A free film of a compound in the phase polar orthorhombic (Pca2₁) with (001) faces, 6 layers of cations thick, at its crystal's own lattice, with 1 × (F⁻ added on the polarisation's positive face and H⁺ added on its negative one) in the cell. What changes is the compound."], "method": "Plane-wave PAW DFT in VASP 6.6.1, with static nuclei and a 600 eV cutoff, on a neutral periodic film of Zr6Hf6O24HF with 14 Å of vacuum and a dipole correction. It was cut from the crystal's r²SCAN+rVV10 structure (indexed on a cell of 5.249, 5.038 and 5.061 Å at 90.0°, 90.0° and 90.0°), with a face of 5.038 × 5.249 Å at 90.0°. Hf and Zr fill alternate planes, which cross the film. Energies are on a 2×2 k-mesh that is shifted off Γ. Levels are on a 2×2 one with Γ, which can miss a band's edge, and so are HSE06's energies, as differences from r²SCAN+rVV10's. One-shot HSE06 is HSE06's energy and levels on r²SCAN+rVV10's orbitals, without self-consistency. There is no vibrational energy, substrate or electrode. The learned potential PET-MAD, with an electrostatic term of ours, relaxed 738 arrangements of a face on 1 cut of the crystal, with the inside held, and then 36 whole films. It also relaxed 6 starts made from the forms that like films take at another thickness or strain, in a smaller cell or in a like compound, or from its own with Hf and Zr exchanged. With steps from PET-MAD, r²SCAN+rVV10 relaxed 4 structures, and this is the lowest that keeps the phase. The others ended +0.00, +0.02 and +0.03 eV from it. No larger cell was searched, and no other phase unless this film or a like one fell into it. Every atom was free, with no symmetry. The other functionals' values are single points on that structure and on its crystal's. By our own marks, a film keeps its phase if at most a twentieth of its middle layers' bonds break, as few are new, and as vectors they lie within 0.35 Å of the crystal's on average. A bond that moves by over 1.2 Å counts as broken.", "known_errors": ["We have no measured energy for this sort of ending.", "The crystals' ionisation energies in HSE06, one-shot or self-consistent, against 9 from photoemission on oxides and GaN: 7% off on average (our mark is 10%), and 3 are too large in size; the changes between them are 71% off (mark 50%), and 24 of 27 go the right way. This missed our marks.", "A search with twice the effort, from another seed, found a lower form, by over 0.02 J/m², in 3 of 34 films with an ending or moved ions that keep their phase. The largest gain was 0.09 J/m², or 8% of their mean surface energy.", "The records give the forms so found, but a film with no such start may have missed as much.", "With hydrogen on the faces, the levels depend on which of several nearly tied arrangements is lowest. In 33 of our first 94 watered films with several forms, those within 0.1 eV of each other differed by over 0.5 eV in the vacuum's step, and by up to 1.9 eV, or 30% of an ionisation energy.", "In PBEsol, Quantum ESPRESSO's energies for each area differ from VASP's by 1.1% on average, in 82 of our bare films.", "On average over the 306 of our bare Hf0.5Zr0.5O2 films that had both, one-shot HSE06 differs from self-consistent HSE06 by 0.2% in the energy for each area, +0.05 eV (+0.6%) in the ionisation energy and +0.13 eV (+2.4%) in the gap."], "doubts": ["Some of these results are doubtful; see the notes after them."], "thickness_at_the_crystal's_density_nm": 1.52, "r²SCAN+rVV10_phase": "Of the 42 bonds that its middle has as cut, it has broken 0, and it has made 0 new. As vectors they lie 0.06 Å from the crystal's. The coordination there is 6.8. So it keeps its phase.", "energies": {"about": "The film's energy over that of its crystal and the gases, for the area of its two faces, so it's their mean. The cell takes up 1 HF, as free molecules at 0 K.", "surface_energy_J_per_m2": {"r²SCAN+rVV10": 1.386, "r²SCAN": 1.185, "PBEsol": 1.129, "LDA": 1.253, "one-shot HSE06": 1.119, "HSE06": 1.117, "spread_as_percent_of_the_main_value": 19}, "the_compound's_usual_phase": "monoclinic (P2₁/c)", "the_film's_energy_over_that_phase's_crystal_and_the_gases_meV_per_cation": {"r²SCAN+rVV10": 420.6, "r²SCAN": 381.4, "PBEsol": 366.2, "LDA": 388.5, "one-shot HSE06": 374.6, "HSE06": 374.3}, "its_own_crystal's_part_of_that_meV_per_cation": {"r²SCAN+rVV10": 39.3, "r²SCAN": 55.3, "PBEsol": 55.8, "LDA": 43.9, "one-shot HSE06": 66.7, "HSE06": 67.1}, "energy_of_the_change_from_the_bare_film_eV": {"for": "each pair of charges", "r²SCAN+rVV10": -1.298, "r²SCAN": -0.951, "PBEsol": -0.944, "LDA": -1.579, "one-shot HSE06": -0.636, "HSE06": -0.635, "methods_agree_on_the_sign": "yes"}}, "r²SCAN+rVV10_stress": {"about": "The film's stress beyond its crystal's, as the mean of its two faces. It's positive where a face would shrink, and x is along the cell's first axis.", "surface_stress_N_per_m": {"xx": 1.64, "yy": -0.89, "xy": 1.25}}, "r²SCAN+rVV10_polarisation": {"the_crystal's_bound_charge_by_formal_charges": "0.91 e on each face of the cell (55 μC/cm²), positive on the bottom", "opposite_charge_of_the_moved_ions_e": 1, "cations'_mean_shift_against_the_anions_along_x_y_and_the_normal_A": {"in_the_crystal": [0.0, 0.0, -0.289], "in_the_film's_middle": [-0.004, -0.002, -0.321]}, "about_that_shift": "The film's is the crystal's, plus the mean change in each middle cation's offset from the centre of the 8 anions that are its nearest in the unstrained crystal.", "that_shift_in_the_middle_along_the_crystal's_as_percent_of_it": 111}, "levels_eV": {"the_top's_vacuum_over_the_bottom's": {"r²SCAN+rVV10": 0.02, "r²SCAN": 0.02, "PBEsol": -0.02, "LDA": -0.03, "HSE06": -0.05}, "about_the_edges": "Against the vacuum beside each face. The film's own edges are its last filled and first empty levels, wherever in the film they lie. The crystal's edges are those of the bulk, placed by the mean potential at the middle layers' cations, so they leave out surface states and confinement.", "the_film's_own_edges": {"r²SCAN+rVV10": {"top": {"ionisation_energy": 6.36, "electron_affinity": 2.69}, "bottom": {"ionisation_energy": 6.35, "electron_affinity": 2.68}, "gap": 3.67}, "one-shot HSE06": {"top": {"ionisation_energy": 7.14, "electron_affinity": 2.22}, "bottom": {"ionisation_energy": 7.13, "electron_affinity": 2.21}, "gap": 4.93}, "HSE06": {"top": {"ionisation_energy": 7.1, "electron_affinity": 2.21}, "bottom": {"ionisation_energy": 7.16, "electron_affinity": 2.27}, "gap": 4.89}}, "the_crystal's_edges": {"r²SCAN+rVV10": {"top": {"ionisation_energy": 6.75, "electron_affinity": 2.17}, "bottom": {"ionisation_energy": 6.74, "electron_affinity": 2.16}, "gap": 4.58}, "one-shot HSE06": {"top": {"ionisation_energy": 7.5, "electron_affinity": 1.67}, "bottom": {"ionisation_energy": 7.49, "electron_affinity": 1.66}, "gap": 5.83}, "HSE06": {"top": {"ionisation_energy": 7.43, "electron_affinity": 1.7}, "bottom": {"ionisation_energy": 7.49, "electron_affinity": 1.76}, "gap": 5.73}}}, "r²SCAN+rVV10_structure": {"about": "Coordinations are Hoppe's effective ones, with their weighted bond lengths. An anion's charge is Bader's, with its hydrogens'. A face's anions are those down to 1.2 Å under its outer layer of cations.", "space_group_within_0.05_A": "P1", "its_cut_leaves_two_like_faces": false, "the_crystal": {"coordination": 6.8, "bond_A": 2.139, "bader_charge_e": 2.67, "anions": ["4 O on 3 cations at 2.11 Å, -1.33 e", "4 O on 4 cations at 2.18 Å, -1.34 e"]}, "layers_of_cations_from_the_top": {"coordination": [5.7, 6.7, 6.8, 6.8, 6.9, 5.3], "bond_A": [2.1, 2.14, 2.141, 2.141, 2.146, 2.059], "bader_charge_e": [2.62, 2.67, 2.67, 2.67, 2.67, 2.64]}, "spacings_between_them_A": [2.497, 2.539, 2.513, 2.51, 2.39], "their_changes_from_the_crystal's_percent": [-1.3, 0.4, -0.7, -0.8, -5.5], "each_face's_anions_and_any_foreign_ones_inside": {"top": ["1 O on 2 cations at 2.01 Å, -1.24 e", "2 O on 3 cations at 2.17 Å, -1.35 e", "1 OH on 2 cations at 2.18 Å, -0.68 e"], "bottom": ["1 F on 2 cations at 2.28 Å, -0.78 e", "2 O on 2 cations at 1.98 Å, -1.27 e", "2 O on 4 cations at 2.19 Å, -1.35 e"]}, "cell_A": [[5.038, 0.0, 0.0], [-0.002, 5.249, 0.0], [0.0, 0.0, 29.8]], "fractional_positions": {"H": "0.4592 0.8973 0.7648", "O": "0.5392 0.7853 0.7430; 0.4927 0.2739 0.7381; 0.9450 0.3661 0.6794; 0.0766 0.8716 0.6794; 0.5519 0.7376 0.6573; 0.4706 0.2379 0.6540; 0.0867 0.6286 0.5927; 0.9324 0.1278 0.5926; 0.5481 0.7662 0.5726; 0.4662 0.2627 0.5717; 0.9266 0.3716 0.5091; 0.0814 0.8748 0.5082; 0.4646 0.2344 0.4872; 0.5502 0.7397 0.4871; 0.0963 0.6196 0.4270; 0.9277 0.1226 0.4240; 0.4639 0.2565 0.4032; 0.5527 0.7624 0.4012; 0.0926 0.8839 0.3465; 0.9017 0.3976 0.3457; 0.4396 0.2468 0.3196; 0.5405 0.7452 0.3134; 0.8792 0.1013 0.2755; 0.0830 0.6256 0.2617", "Zr": "0.3044 0.5158 0.6997; 0.7450 0.4696 0.6136; 0.2758 0.5321 0.5290; 0.7424 0.4642 0.4450; 0.2736 0.5328 0.3621; 0.7528 0.4507 0.2801", "Hf": "0.7162 0.0409 0.6971; 0.2652 0.9625 0.6156; 0.7348 0.0323 0.5298; 0.2736 0.9665 0.4452; 0.7303 0.0367 0.3596; 0.2381 0.9668 0.2812", "F": "0.4313 0.1946 0.2352"}}, "notes_on_the_results": {"doubts": ["The bare film leaves this phase, so the energy of the change from it includes that, and is only rough. "]}, "run_times": ["a crystal's r²SCAN+rVV10 relaxation in VASP, with steps from PET-MAD, 2 runs (12 atoms): 219 to 255 s each on 16 vCPUs (AMD EPYC).", "a search of the faces with the learned potential PET-MAD, 5 runs (36 to 38 atoms): 191 to 459 s each on 16 vCPUs (AMD EPYC, Intel Xeon).", "a film's r²SCAN+rVV10 relaxation in VASP, with steps from PET-MAD, 14 runs (36 to 38 atoms): 505 to 4,136 s each on 16 vCPUs (AMD EPYC, Intel Xeon).", "relaxations with the learned potential PET-MAD, 5 runs (36 to 38 atoms): 25 to 91 s each on 8 vCPUs (AMD EPYC, Intel Xeon).", "a film's single points in VASP, in r²SCAN+rVV10, r²SCAN, PBEsol and the LDA, with Bader's charges by critic2, 2 runs (36 to 38 atoms): 469 to 765 s each on 16 vCPUs (AMD EPYC, Intel Xeon).", "a film's one-shot HSE06 single point in VASP, after one in r²SCAN+rVV10, 2 runs (36 to 38 atoms): 390 to 509 s each on 16 vCPUs (AMD EPYC, Intel Xeon).", "a film's HSE06 single point in VASP, after one in r²SCAN+rVV10, 2 runs (36 to 38 atoms): 2,094 to 2,725 s each on 32 vCPUs (AMD EPYC).", "a crystal's single points in VASP, in r²SCAN+rVV10, r²SCAN, PBEsol and the LDA, with Bader's charges by critic2 (12 atoms): 192 s on 8 vCPUs (AMD EPYC).", "a crystal's one-shot HSE06 single point in VASP, after one in r²SCAN+rVV10, 3 runs (12 atoms): 125 to 210 s each on 8 vCPUs (AMD EPYC).", "a crystal's HSE06 single point in VASP, after one in r²SCAN+rVV10 (12 atoms): 576 s on 16 vCPUs (Intel Xeon).", "a crystal's single points in VASP, in r²SCAN+rVV10, r²SCAN, PBEsol and the LDA, with Bader's charges by critic2, 2 runs (12 atoms): 215 to 322 s each on 16 vCPUs (AMD EPYC).", "a crystal's HSE06 single point in VASP, after one in r²SCAN+rVV10, 2 runs (12 atoms): 929 to 1,308 s each on 32 vCPUs (AMD EPYC).", "a molecule's r²SCAN+rVV10 relaxation in VASP, and its single points in the other functionals (2 atoms): 496 s on 16 vCPUs (AMD EPYC)."]}